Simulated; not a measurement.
{"guest": "Mn", "face": "Ta(110)", "about": "Mn in place of Ta, from the face inwards. That bears on whether it gathers at the face of a growing film of Ta, or is buried in it.", "method": "Plane-wave PAW DFT in VASP 6.6.1, with its usual datasets at 450 eV. rev-vdW-DF2 made the structures, from the proposals of the learned potential PET-MAD. RPBE, BEEF-vdW and r²SCAN+rVV10 are single points on those, with all lengths scaled to each one's own lattice. The face is an ideal one, in a small cell with no other defect, and energies are electronic unless they say otherwise. The slab is Ta48, 11.6 Å thick with its lowest 16 atoms held, in a cell of 0.62 nm² by 25.2 Å. Its k-mesh is 3×3 for structures and 4×4 shifted for energies, which are extrapolated from a Gaussian smearing of 0.2 eV, and have a dipole correction. The guest's runs have spin, starting with a moment on the guest or from another method's orbitals, and rev-vdW-DF2's nonlocal term has its form for spin. Against rev-vdW-DF2's, lengths are +1.2% in RPBE, +0.7% in BEEF-vdW, +0.1% in r²SCAN+rVV10. The guest is counted from a free Mn atom, in the gas, and the atom that it replaces from solid Ta.", "search": "One Ta atom was replaced in each of 3 of its planes. At each site, PET-MAD relaxed 32 starts up to 1.5 Å off the site, and DFT the lowest one or two that stayed within 2.4 Å of it and left the other atoms on theirs. Any structure in which whole planes of the film had slid was set aside, even if lower, since these values are for the unfaulted film. The guest may be lower between the atoms, on top of the face, or where a neighbour has filled the site, none of which is sought here, and nor is any barrier.", "known_errors": ["Our check against measurements, mostly quoted ones, had only lone atoms in pure metals, with no halogen and only two on a lattice site. It added the interstitials' zero-point energies. For the deepest H's energy against the enthalpy of solution in the bulk, in 14 cases (H), rev-vdW-DF2 was off by a mean 0.11 eV (24% of their mean size), and by 21% in the changes between them, which met our mark. The first figure is 42% in RPBE, 52% in BEEF-vdW and 23% in r²SCAN+rVV10. For the face's state against the deepest, beside the enthalpy of segregation, in 15 cases (C, S, Si and H), rev-vdW-DF2 was off by a mean 0.29 eV (23% of their mean size), and by 56% in the changes between them, which missed our mark. The first figure is 25% in RPBE, 25% in BEEF-vdW and 30% in r²SCAN+rVV10. Those on a lattice site were off by 0.70 eV (50%) and 0.75 eV (79%), against measurements that we had marked beforehand as weak.", "In random samples, the differences between a case's states and tops moved by a mean 0.01 eV (1% of their mean size) and at most 0.10 eV, in 174 cases, with two more k-points each way in rev-vdW-DF2. Lone atoms' formation energies then moved by a mean 0.01 eV (1% of their mean size) and at most 0.14 eV, in 171 cases. The Bader charges' grid wasn't tested.", "Our DFT code, a second code with its own datasets, differed on the energies between states and tops by a mean 0.02 eV (1% of their mean size) and at most 0.14 eV, in 122 cases, and in r²SCAN+rVV10 by a mean 0.02 eV (1% of their mean size) and at most 0.15 eV, in 122 cases. It didn't repeat the formation energies.", "On lattice sites, a larger slab moved those differences in rev-vdW-DF2 by a mean 0.11 eV (13% of their mean size) and at most 0.53 eV, in 18 cases, and the formation energies by a mean 0.09 eV (5% of their mean size) and at most 0.59 eV, in 20 cases.", "Between the atoms, a larger slab moved those differences in rev-vdW-DF2 by a mean 0.08 eV (4% of their mean size) and at most 0.37 eV, in 9 cases, and the formation energies by a mean 0.05 eV (4% of their mean size) and at most 0.20 eV, in 9 cases.", "With three times the starts, on the same potential, 1 of 119 states and 1 of 15 tops were new or over 0.05 eV lower."], "sites": [{"site_under_the_outermost_atoms_Å": 0.0, "the_guest_lies": "in the site", "formation_energy_eV": {"rev-vdW-DF2": -3.86, "RPBE": -3.16, "BEEF-vdW": -3.32, "r²SCAN+rVV10": -3.15, "range": "0.71 eV, 21% of their mean size", "signs": "agree"}, "energy_over_that_at_4.6_Å_eV": {"rev-vdW-DF2": 0.12, "RPBE": 0.07, "BEEF-vdW": 0.05, "r²SCAN+rVV10": -0.04, "range": "0.16 eV, of values near zero", "signs": "differ"}, "in_rev-vdW-DF2": {"move_off_the_site_Å": 0.3, "height_over_the_clean_face's_outermost_atoms_Å": -0.3, "nearest_neighbours_Å": {"Ta": [2.5, 2.5, 2.73, 2.73, 2.74, 2.74, 3.08, 3.09]}, "bader_charge_e": -0.55, "largest_move_of_a_film_atom_Å": 0.15, "it_and_its_neighbours_Å": "Mn 0.00 0.00 -0.30; Ta -1.32 0.94 -2.21; Ta 1.33 -0.93 -2.21; Ta -2.56 -0.91 -0.02; Ta -0.01 -2.72 -0.02; Ta 2.57 0.92 -0.02; Ta 0.01 2.72 -0.02; Ta -1.36 -1.93 -2.28; Ta 1.37 1.94 -2.28"}}, {"site_under_the_outermost_atoms_Å": 2.2, "the_guest_lies": "in the site", "formation_energy_eV": {"rev-vdW-DF2": -3.87, "RPBE": -3.16, "BEEF-vdW": -3.27, "r²SCAN+rVV10": -3.04, "range": "0.83 eV, 25% of their mean size", "signs": "agree"}, "energy_over_that_at_4.6_Å_eV": {"rev-vdW-DF2": 0.11, "RPBE": 0.08, "BEEF-vdW": 0.09, "r²SCAN+rVV10": 0.08, "range": "0.03 eV, of values near zero", "signs": "agree"}, "in_rev-vdW-DF2": {"move_off_the_site_Å": 0.02, "height_over_the_clean_face's_outermost_atoms_Å": -2.26, "nearest_neighbours_Å": {"Ta": [2.57, 2.57, 2.77, 2.77, 2.8, 2.8, 2.8, 2.8]}, "bader_charge_e": -0.51, "largest_move_of_a_film_atom_Å": 0.23, "it_and_its_neighbours_Å": "Mn 0.00 0.00 -2.26; Ta -1.25 0.89 -0.20; Ta 1.25 -0.88 -0.20; Ta -1.30 0.92 -4.53; Ta 1.30 -0.92 -4.53; Ta 2.64 0.93 -2.28; Ta 0.00 2.80 -2.28; Ta 0.00 -2.80 -2.28; Ta -2.64 -0.93 -2.28"}}, {"site_under_the_outermost_atoms_Å": 4.6, "the_guest_lies": "in the site", "formation_energy_eV": {"rev-vdW-DF2": -3.98, "RPBE": -3.23, "BEEF-vdW": -3.37, "r²SCAN+rVV10": -3.11, "range": "0.87 eV, 25% of their mean size", "signs": "agree"}, "in_rev-vdW-DF2": {"move_off_the_site_Å": 0.06, "height_over_the_clean_face's_outermost_atoms_Å": -4.63, "nearest_neighbours_Å": {"Ta": [2.74, 2.74, 2.76, 2.76, 2.77, 2.77, 2.77, 2.77, 3.3, 3.3, 3.31, 3.31]}, "bader_charge_e": -0.54, "largest_move_of_a_film_atom_Å": 0.15, "it_and_its_neighbours_Å": "Mn 0.00 0.00 -4.63; Ta -1.30 0.92 -6.86; Ta 1.31 -0.92 -6.86; Ta -1.31 0.93 -2.39; Ta 1.31 -0.93 -2.39; Ta -2.61 -0.91 -4.63; Ta -0.01 2.77 -4.63; Ta 0.01 -2.77 -4.63; Ta 2.61 0.91 -4.63; Ta -1.36 -1.92 -6.95; Ta 1.36 1.92 -6.96; Ta 1.36 1.92 -2.30; Ta -1.36 -1.92 -2.30"}}], "doubts": ["Some of these results are doubtful; see the notes after them."], "notes_on_the_results": {"doubts": ["The state at 0.0 Å has almost no net moment in rev-vdW-DF2 and BEEF-vdW, and a second start, from scratch, found no lower state.", "The state at 2.2 Å has almost no net moment in rev-vdW-DF2, RPBE, BEEF-vdW and r²SCAN+rVV10, and a second start, from scratch, found no lower state.", "The state at 4.6 Å has almost no net moment in rev-vdW-DF2, RPBE, BEEF-vdW and r²SCAN+rVV10, and a second start, from scratch, found no lower state."]}, "run_times": ["rev-vdW-DF2 single points on a crystal at several volumes in VASP (1 atoms): 398 s on 16 vCPUs (AMD EPYC).", "RPBE single points on a crystal at several volumes in VASP (1 atoms): 25 s on 16 vCPUs (AMD EPYC).", "BEEF-vdW single points on a crystal at several volumes in VASP (1 atoms): 386 s on 16 vCPUs (AMD EPYC).", "r²SCAN+rVV10 single points on a crystal at several volumes in VASP (1 atoms): 97 s on 16 vCPUs (AMD EPYC).", "a search with the learned potential PET-MAD, 4 runs (48 atoms): 24 to 36 s each on 16 vCPUs (AMD EPYC, Intel Xeon).", "rev-vdW-DF2 relaxation of a slab in VASP, with the learned potential PET-MAD choosing the steps, 5 runs (48 atoms): 746 to 3,714 s each on 16 vCPUs (AMD EPYC, Intel Xeon).", "rev-vdW-DF2 single point on a slab in VASP, with Bader's charges by critic2, 4 runs (48 atoms): 451 to 1,233 s each on 16 vCPUs (AMD EPYC, Intel Xeon).", "RPBE, BEEF-vdW and r²SCAN+rVV10 single points on a slab in VASP, 4 runs (48 atoms): 2,018 to 5,600 s each on 16 vCPUs (AMD EPYC, Intel Xeon).", "rev-vdW-DF2 test for spin in VASP (48 atoms): 1,242 s on 16 vCPUs (AMD EPYC).", "rev-vdW-DF2 single point on a slab in VASP, as a second start for a guest's moment, 3 runs (48 atoms): 1,043 to 4,335 s each on 32 vCPUs (AMD EPYC, Intel Xeon).", "BEEF-vdW single point on a slab in VASP, as a second start for a guest's moment, 3 runs (48 atoms): 896 to 1,350 s each on 32 vCPUs (AMD EPYC, Intel Xeon).", "r²SCAN+rVV10 single point on a slab in VASP, as a second start for a guest's moment, 3 runs (48 atoms): 5,080 to 5,299 s each on 32 vCPUs (AMD EPYC, Intel Xeon).", "RPBE single point on a slab in VASP, as a second start for a guest's moment, 2 runs (48 atoms): 780 to 1,092 s each on 32 vCPUs (AMD EPYC, Intel Xeon).", "rev-vdW-DF2 relaxation of a molecule, and its single points in four functionals, in VASP, 2 runs (1 to 2 atoms): 132 to 882 s each on 16 vCPUs (AMD EPYC)."]}